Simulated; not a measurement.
{"formula": "RbAcNb2O7", "space_group": "P4/mmm", "property": "refractive index and optical absorption", "method": {"name": "r²SCAN by independent particles, moved to HSE06's gap, without excitons, local fields, phonons or spin–orbit coupling", "program": "dft", "known_error": "In our tests on 54 crystals with direct gaps over 1.2 eV, it missed the refractive index measured below the gap by 3% on average, while Abbe numbers were about a quarter too high, and absorption near the edge was often only half the measured."}, "notes": ["The onsets share the error of HSE06's gap. In our tests on 25 oxides of early transition metals to which it gave 2 to 4 eV, HSE06 missed the measured gap, mostly an edge of absorption, by 0.4 eV on average, and was usually too wide.", "The remaining notes are on the crystal's structure and ground state.", "The gap in r²SCAN is typically 20 to 30% too narrow, by our tests.", "With spin–orbit coupling a gap in r²SCAN is usually too narrow, so it needn't be nearer the real one than the gap without."], "caution": "Some of these results are doubtful; see the notes after them.", "structure": {"cell": {"a": 3.904, "c": 11.283}, "sites": [["Rb", "1a", 0, 0, 0], ["Ac", "1b", 0, 0, 0.5], ["Nb", "2h", 0.5, 0.5, 0.2907], ["O", "1d", 0.5, 0.5, 0.5], ["O", "2h", 0.5, 0.5, 0.134], ["O", "4i", 0, 0.5, 0.3276]], "relaxed_in": "r²SCAN", "starting_structure": "a calculated one from the Alexandria database"}, "values": {"refractive_index_at_long_wavelengths": 2.0, "electronic_permittivity": 4.0, "refractive_index_at_589_nm": 2.05, "refractive_index_at_589_nm_by_polarisation": {"across c": 2.04, "along c": 2.07}, "birefringence_at_long_wavelengths": 0.038, "birefringence_at_589_nm": 0.032, "abbe_number": 31, "onset_of_direct_absorption_at_1_per_μm_eV": 4.36, "onset_above_band_gap_eV": 1.26, "onset_of_direct_absorption_at_10_per_μm_eV": 5.13, "direct_absorption_at_589_nm_per_μm": 0, "efficiency_of_an_ideal_solar_cell_0.5_μm_thick_by_direct_absorption_percent": 0.4}, "ground_state": {"method": "r²SCAN", "program": "dft", "energy_above_hull_meV_per_atom": 3, "magnetic_order": "none"}, "notes_on_the_results": {"notes": ["Every transition is moved up by 1.02 eV, which makes the least direct gap 3.33 eV, as in HSE06. The band gap in HSE06 is 3.10 eV, and without phonons nothing is absorbed between the two.", "The transition across r²SCAN's least direct gap, at Γ, is weak: its Kane energy 2|p|²/m is 0.05 eV, as a mean over polarisations (0.08 across c and 0.00 along c). Several states lie at each end, and the Kane energy is summed over those at one end. The first transition at that point whose mean Kane energy is 1 eV or more lies 1.05 eV higher.", "Direct absorption that is under 1 per μm, but can still matter in a thick piece, begins at the least direct gap of 3.33 eV.", "Some polarisation reaches 1 per μm at 4.36 eV, and at 5.54 eV all of them do, a spread of 1.18 eV. By axis, it is first reached at 4.36 eV across c and 5.54 eV along c.", "Up to 10 eV, the mean ε₂, smoothed by 0.1 eV, has peaks of 3.3 at 6.1 eV, 6.4 at 7.2 eV and 4.7 at 8.8 eV.", "Sunlight (AM1.5G) offers 1.4 mA/cm² above the band gap of 3.10 eV, of which a film 500 nm thick on a mirror, with no reflection at its front, absorbs 0.2 by direct transitions. With only the radiative loss of a perfect absorber with that gap, a film's efficiency would be 0.4%.", "Spin–orbit coupling, which is left out, narrows the least direct gap by 0.16 eV, and may move the onsets by as much."]}, "run_times": {"this_property": ["HSE06 single point with band energies (11 atoms, 50 k-points, bands at 4 k-points): 23 s on 16 vCPUs (Intel Xeon).", "r²SCAN single point with independent-particle optics, 2 runs (11 atoms, 100 k-points): 20 s (1 k-point for the optics, 39 empty bands) and 3.8 min (59 empty bands, k·p interpolation between the k-points) on 4 vCPUs (Intel Xeon).", "Together these used 23 vCPU-minutes."]}}